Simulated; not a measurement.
{"fragment": "Sc(acac)3", "formula": "ScC15H21O6", "covered_by": "Al*, 31 in the cell, or 15.3 a nm²", "abbreviations": {"acac": "acetylacetonate, C5H7O2"}, "face": "Al₃Sc(111)", "about": "Part of a network of reactions for the thermal atomic layer deposition of Al3Sc on itself. The slab was cut from the crystal at rev-vdW-DF2's lattice (a = 4.094 Å), and is 7.3 Å thick, with its lowest 50% of atoms held and Al and Sc outermost. In rev-vdW-DF2 it had the lowest surface energy of 9 endings of 5 low-index faces that aren't polar, each in its smallest cell, at chemical potentials midway between those of the film's equilibria with its two neighbouring solids. In rev-vdW-DF2's tests of this slab with Cl, CO and an adatom, a finer k-mesh than the energies' moved an energy of adsorption by up to 0.03 eV (2.3%), a wider cell (where the site was the same) by 0.04 eV (2.8%), and more held layers by 0.11 eV (7.6%), where the percentages are of those energies' mean size.", "method": "Plane-wave PAW DFT in our DFT code. rev-vdW-DF2 made the structures and vibrations, from starts that learned potentials proposed, and r²SCAN+rVV10, optB88-vdW and RPBE are single points on those structures. optB88-vdW is close kin to rev-vdW-DF2, so their agreement shows little. RPBE has no dispersion, so it binds large fragments too weakly, to the slab and to each other. A star marks what is adsorbed. Energies are electronic, with no zero-point energy unless they say so. PET-MAD ran with D3 dispersion. The slab is Al84Sc28, with its lowest 56 atoms held, in a cell of 2.03 nm² by 32.5 Å, with a dipole correction. Its k-mesh is 2×2 shifted for structures and 2×2 shifted for energies, which are extrapolated from a Gaussian smearing of 0.2 eV. Each energy had a search for lower electronic states. rev-vdW-DF2's also tested for a magnet, and the other methods have spin only where it found one. In a bond or a structure the slab's atoms are marked (s) and the layer's (l), and z is from the slab's highest atom under the layer alone. Atoms count as bonded within 1.22 times the sum of their covalent radii plus 0.1 Å, and hollows of different stacking aren't told apart. Wavenumbers are with the slab held still, so by the reduced mass the stretch of a bond to one of its atoms is too low, by up to about half where that atom is much the lighter. The layer is held still too, so the stretch of a heavy atom's bond to one of its light atoms can be several times too low. The layer serves as the surface. Its atoms stay near their places in the lowest arrangement found in which all touch the slab, and none of the slab's moves by over about 1.8 Å. Each energy is taken against that layer alone. Whatever the equation names is added to the whole layer. Whether such a layer would form, or last at a process's temperature, isn't tested here.", "the_layer_alone_in_rev-vdW-DF2": {"copies_by_their_bonds": {"Al to 2 Al and 1 Sc": 12, "Al to 2 Al": 6, "Al to 1 Al": 6, "Al to 1 Al and 1 Sc": 6, "Al to 1 Sc": 1}, "contacts_of_bonding_length_between_copies": {"Al–Al": 93}}, "known_errors": ["Against 9 binding energies of H, O and small molecules on Ru, Rh and Ir, derived from measurements, the mean absolute error was 0.33 eV (29% of the mean size) in rev-vdW-DF2, 0.49 (43%) in r²SCAN+rVV10, 0.33 (29%) in optB88-vdW and 0.29 (25%) in RPBE. In rev-vdW-DF2, all of them were too strong. RPBE's error is mostly that of NH₃ and two alkanes, which it binds too weakly or not at all. In rev-vdW-DF2, 7 differences between them of over 0.2 eV (0.61 on average) were 25% off, and 100% had the right sign. So rev-vdW-DF2 missed our pass mark (0.2 eV and 25%, with differences under 50% off and 85% right in sign). Trends between faces are barely tested. No measured case had a halogen, a precursor or a large ligand, or was on Mo or a compound.", "In all 26 whole reactions that were checked against tabulated enthalpies (of metal halides, carbonyls and RuO₄), all four methods put the way from the gaseous precursor to the film too far uphill, by a mean 1.6 to 1.9 eV a molecule (47% to 57% of the mean size). Their spread doesn't show this error, and how it's shared among the steps is unknown.", "That check is of clean faces. Among spectators only two values were checked, water's binding among O on Ru and CO's barrier to burning among O on Rh (with 0.44 of a layer, against the measured 0.5), and the mean absolute error was 0.18 eV (20% of the mean size) in rev-vdW-DF2, 0.33 (37%) in r²SCAN+rVV10, 0.18 (21%) in optB88-vdW and 0.27 (30%) in RPBE. These are too few for a pass.", "A lower arrangement may exist. A fragment that is no step's reactant has seldom had such a start.", "Of 161 random states and tops on covered faces, a search twice as long from another seed found one lower by over 0.1 eV for 29 (18%), by 1.12 eV at most, and only a higher one for 25. It found one for 1 of the 2 that had none.", "In 14 random cases with no spin in the narrower cells, VASP's r²SCAN+rVV10 gave the saddles' heights over their two ends within 0.008 eV of this program's on average (1.0% of their mean size), and 0.04 eV at worst."], "search": "The learned potential PET-MAD relaxed 112 starts, and then 96 changes to the lowest. The starts brought the free molecule down onto the layer, so a lower form may lie behind a barrier. Another learned potential relaxed the lowest again, with more starts. DFT relaxed 4 of the proposed structures.", "reaction": "Sc(acac)3(g) → Sc(acac)3*", "its_energy_eV": {"covered": {"rev-vdW-DF2": -2.09, "r²SCAN+rVV10": -2.04, "optB88-vdW": -2.47, "signs": "differ, but only by RPBE's"}, "clean": {"rev-vdW-DF2": -2.92, "r²SCAN+rVV10": -3.1, "optB88-vdW": -3.14, "RPBE": 0.71}}, "rise_from_the_clean_face_eV": {"rev-vdW-DF2": 0.83, "r²SCAN+rVV10": 1.06, "optB88-vdW": 0.67, "signs": "differ, but only by RPBE's"}, "in_rev-vdW-DF2": {"bonded": "Sc to 2 Al; O to 1 Al (×3); C to 1 Al", "bonded_on_the_clean_face": "Sc to 3 Al; C to 1 Sc (×2); O to 1 Al (×2); C to 1 Al and 1 Sc; C to 1 Al; O to 1 Al and 1 Sc; O to 1 Sc", "bonds_to_the_slab_Å": {"Sc1–Al(l)": [3.29, 3.42], "O15–Al(l)": [1.95], "C20–Al(l)": [2.11], "O21–Al(l)": [1.87], "O29–Al(l)": [1.87]}, "own_bonds_Å": {"C2–C6": 1.5, "Sc1–O7": 2.11, "C6–O7": 1.27, "C6–C8": 1.42, "C8–C10": 1.39, "C10–C11": 1.49, "Sc1–O15": 2.26, "C10–O15": 1.33, "C16–C20": 1.52, "Sc1–O21": 2.09, "C20–O21": 1.48, "C20–C22": 1.49, "Sc1–C24": 2.68, "C22–C24": 1.36, "C24–C25": 1.49, "Sc1–O29": 2.19, "C24–O29": 1.39, "C30–C34": 1.5, "Sc1–O35": 2.09, "C34–O35": 1.29, "C34–C36": 1.4, "C36–C38": 1.4, "C38–C39": 1.5, "Sc1–O43": 2.08, "C38–O43": 1.28}, "bader_charge_e": -1.89, "bader_charges_e": {"Sc1": 2.04, "C2": 0.01, "C6": 0.8, "O7": -1.17, "C8": -0.04, "C10": 0.63, "C11": -0.0, "O15": -1.33, "C16": 0.03, "C20": -0.11, "O21": -1.3, "C22": -0.08, "C24": 0.41, "C25": 0.04, "O29": -1.34, "C30": 0.0, "C34": 0.76, "O35": -1.19, "C36": -0.05, "C38": 0.77, "C39": 0.01, "O43": -1.18}, "work_function_eV": {"the_layer_alone": 4.22, "with_it": 3.18}, "structure_Å": "Sc1 0.00 0.00 6.22; C2 0.19 3.32 9.09; H3 1.02 3.94 9.44; H4 -0.16 2.67 9.91; H5 -0.65 3.97 8.81; C6 0.56 2.47 7.91; O7 -0.32 1.64 7.50; C8 1.83 2.63 7.30; H9 2.56 3.24 7.82; C10 2.21 2.16 6.05; C11 3.58 2.45 5.54; H12 3.53 3.18 4.71; H13 4.23 2.86 6.33; H14 4.04 1.54 5.12; O15 1.39 1.50 5.25; C16 -2.20 -3.29 5.72; H17 -3.27 -3.56 5.76; H18 -1.78 -3.32 6.74; H19 -1.68 -4.06 5.12; C20 -2.03 -1.91 5.10; O21 -0.58 -1.63 5.04; C22 -2.77 -0.85 5.83; H23 -3.60 -1.18 6.45; C24 -2.58 0.49 5.71; C25 -3.42 1.55 6.34; H26 -3.86 2.19 5.55; H27 -4.23 1.12 6.94; H28 -2.80 2.20 6.98; O29 -1.52 0.96 4.96; C30 3.54 -2.59 6.27; H31 3.89 -3.44 6.86; H32 3.39 -2.92 5.23; H33 4.31 -1.80 6.24; C34 2.24 -2.02 6.78; O35 1.89 -0.89 6.27; C36 1.50 -2.70 7.76; H37 1.90 -3.64 8.15; C38 0.32 -2.20 8.33; C39 -0.33 -2.92 9.48; H40 0.19 -3.85 9.74; H41 -0.36 -2.25 10.35; H42 -1.38 -3.15 9.22; O43 -0.26 -1.12 7.95; Al(l) 0.07 -1.49 3.29; Al(l) 1.38 1.19 3.32; Al(l) -2.77 -1.86 3.12; Al(l) -1.47 0.79 3.10"}, "notes": ["Sc(acac)3* is bound differently on the clean face (Sc to 3 Al; C to 1 Sc (×2); O to 1 Al (×2); C to 1 Al and 1 Sc; C to 1 Al; O to 1 Al and 1 Sc; O to 1 Sc), so the two faces' values are of unlike states."], "doubts": ["Some of these results are doubtful; see the notes after them."], "notes_on_the_results": {"doubts": ["Sc(acac)3* moves an atom of the slab or the layer by 0.9 Å, so it doesn't simply lie on the face as that was cut.", "In rev-vdW-DF2 1 of 4 starts of Sc(acac)3* didn't stay as they were. The lowest of those moved an atom of the surface by 1.9 Å, 0.44 eV below the given state, which may be short-lived."]}, "run_times": ["a search for a fragment's layers with the learned potential PET-MAD (147 atoms): 6,110 s on 16 vCPUs (AMD EPYC).", "anneals by molecular dynamics, and relaxations with a learned potential, and not DFT, 2 runs (143 to 144 atoms): 109 to 143 s each on one shared H100.", "relaxations with a learned potential, and not DFT, 3 runs (143 to 186 atoms): 2 to 84 s each on one shared H100.", "rev-vdW-DF2 relaxation of a slab in our DFT code, 12 runs (143 to 186 atoms): 79 to 1,133 s each on 16 vCPUs (AMD EPYC, Intel Xeon).", "rev-vdW-DF2 single point on a slab in our DFT code, with a search for lower electronic states, 4 runs (143 to 186 atoms): 164 to 376 s each on 16 vCPUs (AMD EPYC, Intel Xeon).", "a search for a fragment's poses with the learned potential PET-MAD (186 atoms): 2,929 s on 16 vCPUs (Intel Xeon).", "r²SCAN+rVV10 single point on a slab in our DFT code, with a search for lower electronic states, 2 runs (143 to 186 atoms): 162 to 171 s each on 16 vCPUs (AMD EPYC).", "optB88-vdW single point on a slab in our DFT code, with a search for lower electronic states, 2 runs (143 to 186 atoms): 70 to 134 s each on 16 vCPUs (AMD EPYC, Intel Xeon).", "RPBE single point on a slab in our DFT code, with a search for lower electronic states, 2 runs (143 to 186 atoms): 46 to 57 s each on 16 vCPUs (AMD EPYC).", "rev-vdW-DF2 force constants of an adsorbate by finite differences in our DFT code, 8 runs (186 atoms): 1,007 to 3,820 s each on 16 vCPUs (AMD EPYC, Intel Xeon)."]}